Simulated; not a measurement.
{"formula": "AlH3", "space_group": "R-3c", "property": "relaxed structure and ground state", "method": {"name": "LAK", "program": "VASP 6.6.1", "in_general": "The crystal is relaxed with density functional theory in VASP, a plane-wave PAW code, using LAK, a meta-GGA functional, with spin. DFT starts from a learned potential's guess (PET-MAD or PET-OMat) where that lies near the starting structure, and from the starting structure too where the guess goes far. A few collinear magnetic orders are tried wherever a moment survives, and the relaxation keeps the starting symmetry unless such an order lowers it. All this is at 0 K, for perfectly ordered crystals, without zero-point energy, spin–orbit coupling, a Hubbard U or long-range dispersion forces. VASP gives the energies, forces and stresses, and our own optimiser moves the atoms and the cell, with the stress corrected for the finite cutoff."}, "values": {"volume_Å3_per_atom": 8.74, "density_g_per_cm3": 1.42, "formation_energy_eV_per_atom": -0.093, "band_gap_eV": 2.74, "least_direct_gap_eV": 2.94, "magnetic_order": "none"}, "structure": {"cell": {"a": 4.537, "c": 11.768}, "sites": [["Al", "6b", 0, 0, 0], ["H", "18e", 0.392, 0, 0.25]], "relaxed_in": "LAK", "starting_structure": "a calculated one from the Materials Project", "before_relaxation": {"space_group": "R-3c", "cell": {"a": 4.407, "c": 11.711}, "sites": [["Al", "6b", 0, 0, 0], ["H", "18e", 0.3674, 0, 0.25]]}}, "notes_on_the_results": {"notes": ["Relaxed AlH₃: space group R-3c, 8 atoms in the primitive cell, 8.74 Å³ per atom, 1.42 g/cm³", "Neighbours: Al has 6 H at 1.71 Å [AlH₆ octahedron]. H has 2 Al at 1.71 Å (147° apart). The shortest Al–Al distance is 3.27 Å.", "Formation energy: −0.093 eV per atom, from fcc Al (space group Fm-3m) and H₂ molecules.", "Magnetism: no moments survive from a start with parallel spins.", "Band gap (LAK): 2.74 eV, indirect, from the zone-boundary point k = (0, 0.5, 1) to Γ. The least direct gap is 2.94 eV, at Γ. Here k is in the reciprocal axes of the conventional cell."]}, "run_times": {"this_calculation": ["VASP, LAK single point, 2 runs (8 atoms): 32 s (4×4×4 k-mesh, spin-polarised, light settings) and 41 s (7×7×7 k-mesh) on 4 vCPUs (AMD EPYC).", "The learned potential PET-OMat, finite-difference Hessian to precondition DFT's relaxation (8 atoms): 10 s on 4 vCPUs (AMD EPYC).", "VASP, LAK relaxation (8 atoms, 4×4×4 k-mesh, 3 steps): 69 s on 4 vCPUs (AMD EPYC).", "VASP, LAK single point with band energies (8 atoms, 5×5×5 k-mesh, bands at 121 k-points): 2.0 min on 4 vCPUs (AMD EPYC).", "Together these used 18 vCPU-minutes."]}}